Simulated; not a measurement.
{"formula": "Mg5(CO3)4(OH)2·4H2O", "space_group": "P2_1/c", "property": "effective masses", "method": {"name": "r²SCAN+rVV10 without spin–orbit coupling or phonons, as the bare bands' conductivity masses, averaged over each edge's carriers at 300 K", "program": "The DFT code and BoltzTraP2 26.3.1", "known_error": "We have no test on bands as narrow as its holes', whose masses depend strongly on the functional, and whose real carriers often hop as small polarons, while in our tests the electrons' masses of 12 semiconductors were 8% off HSE06's."}, "notes": ["A carrier's mass is the harmonic mean over directions.", "The distance to the next band is the least at one k-point, among the states within 0.1 eV of the edge.", "A density-of-states mass gives the effective density of states at 300 K, and can lie under the conductivity mass where a band isn't parabolic.", "Values are capped at 50 mₑ. A heavier mass is only rough, and the interpolation's noise can make it far too light.", "Coordinates of k are in the reciprocal axes of the conventional cell.", "The remaining notes are on the crystal's structure and ground state.", "The gap in r²SCAN+rVV10 is typically 20 to 30% too narrow, by our tests."], "values": {"electron_mass_mₑ": 0.64, "electron_masses_by_direction_mₑ": {"along b": 0.6, "along c": 0.62, "normal to the bc plane": 0.72}, "electron_density_of_states_mass_mₑ": 0.64, "effective_density_of_conduction_states_at_300_K_per_cm3": 1.3e+19, "conduction_bottom_at": "Γ", "distance_to_the_next_conduction_band_eV": 0.75, "hole_mass_mₑ": 24, "hole_masses_by_direction_mₑ": {"along b": 11, "at 5° from c": 37, "at 5° from the normal to the bc plane": "over 50"}, "hole_density_of_states_mass_mₑ": 13, "effective_density_of_valence_states_at_300_K_per_cm3": 1.2e+21, "valence_top_at": "zone-boundary point k = (0.5, 0, 0)", "distance_to_the_next_valence_band_eV": 0.0}, "structure": {"cell": {"a": 9.973, "b": 8.947, "c": 8.282, "beta": 114.03}, "sites": [["Mg", "2a", 0, 0, 0], ["Mg", "4e", 0.3442, 0.062, 0.9919], ["Mg", "4e", 0.3453, 0.0683, 0.3621], ["H", "4e", 0.1352, 0.5888, 0.8779], ["H", "4e", 0.1518, 0.6435, 0.3141], ["H", "4e", 0.2321, 0.6289, 0.6263], ["H", "4e", 0.2406, 0.582, 0.0846], ["H", "4e", 0.3087, 0.7067, 0.366], ["C", "4e", 0.0817, 0.2248, 0.7642], ["C", "4e", 0.474, 0.171, 0.7359], ["O", "4e", 0.0054, 0.1815, 0.1477], ["O", "4e", 0.0188, 0.1102, 0.7937], ["O", "4e", 0.2222, 0.2416, 0.8528], ["O", "4e", 0.2244, 0.5216, 0.6211], ["O", "4e", 0.2382, 0.5725, 0.9663], ["O", "4e", 0.2473, 0.6217, 0.3076], ["O", "4e", 0.4322, 0.193, 0.2172], ["O", "4e", 0.4913, 0.099, 0.8777], ["O", "4e", 0.5016, 0.1074, 0.6134]], "relaxed_in": "r²SCAN+rVV10", "starting_structure": "a measured one from the Crystallography Open Database"}, "ground_state": {"method": "r²SCAN+rVV10", "program": "dft", "energy_above_hull_meV_per_atom": 11, "magnetic_order": "none"}, "notes_on_the_results": {"notes": ["Holes, whose edge lies at the zone-boundary point k = (0.5, 0, 0): 11.4 mₑ along b, 36.8 at 5° from c and 85 at 5° from the normal to the bc plane, with a harmonic mean of 23.7. Their density-of-states mass, with all bands and valleys, is 12.9 mₑ. At the edge's own wavevector, the next band lies 0.05 eV lower. Among the states within 0.1 eV of the edge, that vertical distance falls to zero."]}, "run_times": {"this_property": ["r²SCAN+rVV10 single point with band energies, 5 runs (74 atoms, 16 k-points): from 16 s (bands at 28 k-points) to 2.9 min (bands at 320 k-points) on 16 vCPUs, summing to 6.7 min.", "BoltzTraP2, band interpolation and Boltzmann transport (74 atoms, 7 bands, 315 irreducible k-points): 3 s on 4 vCPUs (Intel Xeon).", "Together these used 1.8 vCPU-hours."]}}